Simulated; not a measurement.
{"formula": "SiC", "space_group": "F-43m", "property": "point defect", "of": {"defect": "Be on Si's site"}, "method": {"name": "HSE06 supercell at one k-point, with the atoms relaxed from where r²SCAN left them after a search in PBEsol, and corrected for its size, with r²SCAN's changes of energy in a larger supercell of 144 atoms", "program": "VASP 6.6.1, with our DFT code for the band gap and the permittivities, and pydefect 0.10.1 for the correction", "known_error": "This sort of defect wasn't checked systematically, but donors' levels deeper than 0.1 eV were 0.3 eV from measured ones on average, and anion vacancies' 0.5 eV; those tests had no larger supercell and no relaxation in the hybrid. This method failed a later check on impurities of many sorts, though it would have passed without the cases in Ge. It missed 11 of 52 measured levels, and we allowed at most a fifth. With each missed one put at a band edge, it was off by 17% of the gap on average, and a guess of mid-gap by 24%. That leaves out 54 more, which it hadn't settled or hadn't been run for. Of the 33 in hosts other than Ge it missed 2, and was off by 9%, against that guess's 24%."}, "notes": ["Charges from 0 to −2 were calculated, in a supercell of 72 atoms whose images lie 9.7 Å apart. There, at one mean-value k-point, away from Γ, VASP relaxed nine defect structures with PBEsol, and then, with r²SCAN, the best at each charge that the defect held. A relaxation stops, often at its first step in the second functional, once it is predicted to gain under 4 meV more in the first or 8 meV in the second, and that gain is counted. One that runs out of steps may have up to 50 meV left. The size correction (after Kumagai and Oba) uses a static permittivity of 9.8.", "This Be has no valence electron left to give once the defect's charge is −2, so at 0 the further holes are on the host's atoms. Only the nearest neighbours are listed, so longer bonds may be left out.", "The remaining notes are on the crystal's structure and ground state.", "The gap in r²SCAN is typically 20 to 30% too narrow, by our tests."], "caution": "Some of these results are doubtful; see the notes after them.", "values": {"host_band_gap_eV": 2.23, "stable_charges": [0, -1, -2], "further_charges_may_be_stable": true, "transition_levels": [{"charges": "0/-1", "above_valence_band_eV": 0.48, "below_conduction_band_eV": 1.75}, {"charges": "-1/-2", "above_valence_band_eV": 1.28, "below_conduction_band_eV": 0.95}], "capture_of_a_carrier": {"charge_before": -2, "captures": "hole", "zero_phonon_line_eV": 1.28, "relaxation_energy_eV": 0.43, "mean_phonon_energy_meV": 50, "huang_rhys_factor": 8.6, "classical_barrier_to_nonradiative_capture_eV": 0.41, "emission_peak_if_radiative_eV": 0.84, "emission_width_at_300_K_eV": 0.4}}, "measured": ["Measured on SiC (6H, P63mc): defect level above the valence band 0.6 eV (for Be, acceptor, deep Be centres with adjacent C vacancy).", "Measured on SiC (6H, P63mc): defect level above the valence band 0.4 eV (for Be, acceptor).", "Measured on SiC (phase not stated): defect level above the valence band 0.42 eV (for Be, Hall mobility, acceptor, one of two levels of double acceptor, simplified analysis, Hall measurements).", "Measured on SiC (6H, P63mc): defect level above the valence band 0.6 eV (for Be, acceptor, second level, thermal ionisation).", "Measured on SiC (6H, P63mc): defect level above the valence band 0.42 eV (for Be, acceptor, shallow Be centres, Be on Si site).", "Measured on SiC (6H, P63mc): defect level above the valence band 320 meV, or 0.32 eV (for Be, 280 to 420 K, acceptor, photoluminescence).", "Measured on SiC (phase not stated): defect level above the valence band 0.6 eV (for Be, acceptor, second of two levels, simplified model analysis, Hall measurements).", "Measured on SiC (phase not stated): defect level above the valence band 0.6 eV (for Be, Hall mobility, acceptor, one of two levels of double acceptor, simplified analysis, Hall measurements)."], "structure": {"cell": {"a": 4.356}, "sites": [["Si", "4a", 0, 0, 0], ["C", "4c", 0.25, 0.25, 0.25]], "relaxed_in": "r²SCAN", "starting_structure": "a measured one from the Crystallography Open Database"}, "ground_state": {"method": "r²SCAN", "program": "our DFT code", "energy_above_hull_meV_per_atom": 0, "magnetic_order": "none"}, "notes_on_the_results": {"notes": ["VASP then relaxed the perfect cell and four of the defect's structures in HSE06, on the same lattice. The perfect cell's atoms hardly moved. The valence-band top is the perfect cell's highest level, moved by r²SCAN's step from its k-point to the true top, and the gap of 2.2 eV is HSE06's by our DFT code.", "With r²SCAN, VASP also relaxed the states that are stable or nearly so in a larger supercell, of 144 atoms whose images lie 12.7 Å apart, and corrected them likewise. That changed their energies by 0.00 eV at −1 and −0.05 eV at −2. HSE06 wasn't run in that cell, and its energies at those charges are given the same changes.", "As the Fermi level rises through the gap, the defect's charge goes from 0 to −1, then −2. (0/−1) lies 0.48 eV above the valence-band top and 1.75 eV below the conduction-band bottom. (−1/−2) lies 1.28 eV above the valence-band top and 0.95 eV below the conduction-band bottom. No positive state was found to be stable in the gap.", "Counting from the valence-band top, the study from r²SCAN's energies, in the same gap, has (0/−1) not settled; (−1/−2) at 1.44 eV.", "At a charge of −2, it has 4 C at 1.89 Å, where Si had 4 C at 1.89 Å. At a charge of −1, with one unpaired electron and 52% of the atoms' spin on one C, it has 3 C at 1.83 Å, where Si had 4 C at 1.89 Å (of which 1 C is now 2.28 Å away). At a charge of 0, it has 3 C at 1.79 to 1.84 Å, where Si had 4 C at 1.89 Å (of which 1 C is now 2.41 Å away), and lies 0.3 Å off the site.", "The defect's own relaxation in HSE06 gained 0.10 eV at 0, 0.05 eV at −1 and 0.00 eV at −2. At a charge of 0 a carrier has a wide orbital, which in so small a cell gains up to 0.18 eV too much by exchange with itself, so it may be bound that much less.", "At a charge of −2 the defect can capture a hole from the valence-band top, which frees 1.28 eV. The atoms then move, by 1.1 amu^½ Å in mass-weighted distance, and give 0.43 eV to phonons, so the emission peaks at 0.84 eV. Of that relaxation, 0.13 eV is the correction for the cell's size, mostly for the ions' polarisation beyond it. The motion and its forces are only those within the cell. By the forces that set off that motion, the phonons' mean energy is 50 meV, and so the Huang–Rhys factor is 8.6. That makes the band 0.35 eV wide at half its height in the cold, and 0.40 eV at 300 K. The two states' parabolas cross 0.41 eV up, which is the classical barrier to capture without light. Any error in HSE06's gap passes into these energies. Stiff modes rule the phonons' mean energy, so the Huang–Rhys factor is a lower bound. In our one test, HSE06 put the emission of C in GaN 0.6 eV too low.", "No run was made at a positive charge, since the search stops where PBEsol shows no level of the defect's own for more holes, so such a state isn't ruled out.", "The functionals r²SCAN and HSE06 agree that this defect can turn negative (an acceptor level), and that it is stable at a charge of 0, −1 and −2. A level counts here however deep it is, and needn't dope the crystal. Further charges may be stable in each. The one level that can be compared is (−1/−2): r²SCAN and HSE06 put it 65% and 57% of the way up their gaps, and differ by 8% of the gap. Levels that aren't settled in r²SCAN are left out of this comparison, and the functionals may differ more on those. These results aren't independent: the hybrid starts from r²SCAN's structures and spins and tries no other charge, and r²SCAN takes HSE06's band edges. The defect wasn't calculated in DD-RSH-CAM.", "Across a series of dopants on Si's site in this crystal, r²SCAN, HSE06 and DD-RSH-CAM mostly agree on the trend of the levels that all three give as values. Among 16 dopants, 63 pairs of those levels have the same charges and lie at least 5% of the gap apart in some functional, and all three put 58 of these pairs in the same order. That leaves out any level that one of them doesn't settle, on which they may agree less. On whether a dopant can turn positive, negative, both or neither anywhere in the gap, they agree for 14 of the 20 whose stable charges all three give."]}, "run_times": {"this_property": ["Our DFT code, r²SCAN single point (2 atoms, 432 k-points): 3 s on 4 vCPUs (AMD EPYC).", "Our DFT code, HSE06 single point with band energies (2 atoms, 432 k-points, bands at 1 k-point): 4 s on 16 vCPUs (AMD EPYC).", "Our DFT code, r²SCAN single point with band energies (2 atoms, 10×10×10 k-mesh, bands at 4 k-points): 3 s on 4 vCPUs (AMD EPYC).", "Our DFT code, r²SCAN DFPT Γ-point phonons, permittivity and Born charges with their ground state (2 atoms, 432 k-points, further k-points of its own for the field's response): 5 s on 4 vCPUs (AMD EPYC).", "pydefect, finite-size charge corrections, 18 runs: 2 to 6 s each on 4 vCPUs, summing to 46 s.", "Its runs, timed or not, include those on the perfect crystal, and the semilocal search for the defect's structures."]}}